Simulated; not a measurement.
{"formula": "ZnInPS", "space_group": "R3m", "property": "point defect", "of": {"defect": "Zn vacancy"}, "method": {"name": "r²SCAN supercell at one k-point, searched from several starting structures in PBEsol, corrected for its size, and set against HSE06's band edges", "program": "VASP 6.6.1, with our DFT code for the band edges and the permittivity, and pydefect 0.10.1 for the correction", "known_error": "This sort of defect wasn't checked systematically, but donors' levels deeper than 0.1 eV were 0.4 eV from measured ones on average, and anion vacancies' 0.6 eV, and localised holes were up to 0.8 eV too deep; formation energies were 0.5 eV off for Schottky and Frenkel pairs, nearly all in halides, and a like calculation of neutral oxygen vacancies was 0.8 eV off."}, "notes": ["Charges from +2 to −2 were calculated, in a supercell of 48 atoms whose images lie 10.6 Å apart. There, at one mean-value k-point, away from Γ, VASP relaxed 19 defect structures with PBEsol, and then, with r²SCAN, the best at each charge that the defect held. A relaxation stops, often at its first step in the second functional, once it is predicted to gain under 4 meV more in the first or 8 meV in the second, and that gain is counted. One that runs out of steps may have up to 50 meV left. The size correction (after Kumagai and Oba) uses a static permittivity of 10.3 to 11.5 by axis.", "At a charge of 0 or above, the vacancy's holes can bond the anions around it in many ways. So further starting structures brought those anions together, or moved one towards the empty site. The most promising new structures, if any, were also relaxed in r²SCAN, and count where it finds them clearly lower. A still lower one isn't ruled out.", "Only the nearest neighbours are listed, so longer bonds may be left out.", "The remaining notes are on the crystal's structure and ground state.", "The gap in r²SCAN is typically 20 to 30% too narrow, by our tests."], "caution": "Some of these results are doubtful; see the notes after them.", "structure": {"cell": {"a": 4.033, "c": 19.538}, "sites": [["Zn", "3a", 0, 0, 0], ["In", "3a", 0, 0, 0.4977], ["P", "3a", 0, 0, 0.1196], ["S", "3a", 0, 0, 0.6279]], "relaxed_in": "r²SCAN", "starting_structure": "a calculated one from the Alexandria database"}, "values": {"host_band_gap_eV": 1.69, "stable_charges": [0, -1, -2], "further_charges_may_be_stable": true, "transition_levels": [{"charges": "0/-1", "above_valence_band_eV": null, "below_conduction_band_eV": null}, {"charges": "-1/-2", "above_valence_band_eV": 0.73, "below_conduction_band_eV": 0.97, "kind": "hole localised at the defect"}], "formation_energy_with_fermi_level_at_valence_band_top_eV": {"+2": 2.71, "0": null, "-1": 2.15, "-2": 2.88}, "formation_energy_with_fermi_level_in_mid_gap_eV": 1.19, "growth_for_these_energies": {"favours_the_defect": "most", "chemical_potentials_from_elements_at_0_K_eV": {"Zn": -1.19}, "in_equilibrium_with": ["the phases into which the crystal would decompose, in its place", "elemental P", "solid InP from the Materials Project", "solid ZnS from the Materials Project", "solid In₂S₃ from the Materials Project"]}, "opposite_growth": {"chemical_potentials_from_elements_at_0_K_eV": {"Zn": 0.0}, "in_equilibrium_with": ["the phases into which the crystal would decompose, in its place", "elemental Zn"], "adds_to_formation_energy_eV": 1.19}, "unpaired_electrons": {"-1": 1, "-2": 0}, "capture_of_a_carrier": {"charge_before": -1, "captures": "electron", "zero_phonon_line_eV": 0.97, "relaxation_energy_eV": 0.56, "mean_phonon_energy_meV": 19, "huang_rhys_factor": 30.3, "classical_barrier_to_nonradiative_capture_eV": 0.07, "emission_peak_if_radiative_eV": null, "emission_width_at_300_K_eV": null}}, "ground_state": {"method": "r²SCAN", "program": "our DFT code", "energy_above_hull_meV_per_atom": 67, "magnetic_order": "none"}, "notes_on_the_results": {"notes": ["Aligned by the mean electrostatic potential, HSE06's valence-band top lies 0.27 eV below r²SCAN's, and its conduction-band bottom 0.19 eV above r²SCAN's, whose gap is 1.23 eV with the supercell's settings. Unless it is said below, a deep level stays put while those edges move, so its depth changes by that edge's shift.", "The level (0/−1) isn't given: a further hole may well be held like the one before it, but this method can't show how deeply. At the level (−1/−2) the hole is localised on a single P (one with 3 In neighbours). Its energy is taken from the orbital that it empties, in the distorted cell with that orbital filled, since r²SCAN would spread it out, and moves with the valence-band top from r²SCAN to HSE06. It isn't known whether the defect can turn positive.", "At a charge of −2, its nearest P (at first 2.34 Å away) moves about 0.25 Å inwards, and its 3 nearest S (at first 2.45 Å away) move about 0.15 Å outwards. At a charge of −1 the defect has the localised hole. 58% of its orbital is on one P. The P's 3 bonds to In, of 2.46 Å, lengthen by 0.02 Å. The P moves 0.43 Å relative to those neighbours.", "At a charge of +2 it or the atoms near it can rearrange, but the best such structure that was found misses being stable by 0.61 eV where it comes nearest: one S atom nearby moves 2.3 Å, into the empty site, and then has 1 S at 2.12 Å and 1 P at 2.15 Å.", "These energies put the crystal 67 meV per atom above its competing phases of other formulas, so it is taken as level with them, which narrows the chemical potentials' range or fixes them.", "At a charge of −1 the defect can capture an electron from the conduction-band bottom, which frees 0.97 eV. The atoms then move, by 4.5 amu^½ Å in mass-weighted distance, and give 0.56 eV to phonons, so the emission peaks at 0.40 eV. Of that relaxation, 0.08 eV is the correction for the cell's size, mostly for the ions' polarisation beyond it. The motion and its forces are only those within the cell. By the forces that set off that motion, the phonons' mean energy is 19 meV, and so the Huang–Rhys factor is 30. That makes the band 0.24 eV wide at half its height in the cold, and 0.41 eV at 300 K. The two states' parabolas cross 0.07 eV up, which is the classical barrier to capture without light. Any error in HSE06's gap passes into these energies. Stiff modes rule the phonons' mean energy, so the Huang–Rhys factor is a lower bound. By these energies so much of what the capture frees goes to phonons that it would hardly give light, so its peak and width are only for information. In our tests in GaN, this method's emission peaks were 0.15 to 0.9 eV too low.", "These further numbers aren't settled. By r²SCAN's own states, at +2, +1, 0 and −2, without the trapped one, (+2/−2) lies 0.04 eV above the valence-band top.", "With the Fermi level at the valence-band top, In on Zn's site and a distant vacancy of In together cost 1.6 eV less, so there this vacancy may turn into such a pair.", "These numbers aren't settled, and are only for information. With the Fermi level at the valence-band top, the formation energy came out at 2.10 eV or less at a charge of 0. A bound isn't a run's energy, but that of the next charge with a weakly bound carrier added.", "With the Fermi level less than 0.25 eV below the conduction-band bottom its energy is below zero, so it would form until it had pushed the Fermi level back. No growth is in equilibrium with so unstable a crystal. Its own atoms' chemical potentials are on average 0.07 eV higher than those that are used, and one element's may be many times that, which would shift the formation energies, but not the levels."]}, "run_times": {"this_property": ["Our DFT code, r²SCAN single point (4 atoms, 108 k-points): 3 s on 4 vCPUs (AMD EPYC).", "Our DFT code, HSE06 single point (4 atoms, 196 k-points): 11 s on 16 vCPUs (AMD EPYC).", "Our DFT code, r²SCAN single point with band energies (4 atoms, 196 k-points, bands at 4 k-points): 3 s on 4 vCPUs (AMD EPYC).", "Our DFT code, r²SCAN DFPT Γ-point phonons, permittivity and Born charges with their ground state (4 atoms, 256 k-points, 864-point k-mesh for the density and further k-points of its own for the field's response): 21 s on 16 vCPUs (AMD EPYC).", "pydefect, finite-size charge corrections, 21 runs: 1 to 4 s each on 4 vCPUs, summing to 53 s.", "Its runs, timed or not, include those on the perfect crystal, and any on an element, but not those behind its hull of competing phases."]}}